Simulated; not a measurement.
{"series": "Ions by the loss of NH2 from MMe(NH2)3, in the gas", "what_changes": "the central atom, M", "about": "These values are gathered from the members' own records, and the series may have further members that aren't given here. A pair of members is compared in the methods that have both. The methods disagree on it if two put it in opposite orders, each by more than any stated margin, and it's otherwise too close to tell if one is within that margin. Signs are counted likewise. A percentage is null where the mean size is within the margin. Agreement between methods doesn't show that they're right.", "quantities": [{"quantity": "the threshold at 0 K of dissociative attachment, with the electron on what is lost, in eV", "methods_and_checks": ["A threshold is the least energy that an electron has to bring for the parts at rest, with no barrier or resonance calculated, and a negative one means that the step gives out energy. Single points in PySCF, in a triple-zeta basis with diffuse functions (quadruple zeta for CCSD(T)), on ωB97X-D3(BJ) structures, with a shared spin–orbit shift and, unless the value is vertical, zero-point energy. A member may never have been made. Each ion has the lowest form that any start reached. Other isomers weren't searched for, and may lie lower. Thresholds of attachment aren't checked against measurements."], "members": [{"member": "e⁻ + SiMe(NH2)3 → SiMe(NH2)2 + NH2⁻", "ωB97M-V": 4.17, "PBE0-D3(BJ)": 4.02, "r²SCAN-D4": 3.93, "B2GP-PLYP-D3(BJ)": 4.06, "CCSD(T)": 4.07}, {"member": "e⁻ + GeMe(NH2)3 → GeMe(NH2)2 + NH2⁻", "ωB97M-V": 3.08, "PBE0-D3(BJ)": 3.06, "r²SCAN-D4": 2.93, "B2GP-PLYP-D3(BJ)": 3.1, "CCSD(T)": 3.11}, {"member": "e⁻ + SnMe(NH2)3 → SnMe(NH2)2 + NH2⁻", "ωB97M-V": 2.51, "PBE0-D3(BJ)": 2.48, "r²SCAN-D4": 2.33, "B2GP-PLYP-D3(BJ)": 2.48, "CCSD(T)": 2.52}], "agreement": {"margin": 0.05, "all methods": {"on_each_member's_sign": {"agree": 3, "disagree": 0}, "on_each_pair's_order": {"agree": 3, "disagree": 0}}, "PBE0-D3(BJ) against ωB97M-V": {"on_each_member's_sign": {"agree": 3, "disagree": 0}, "on_each_pair's_order": {"agree": 3, "disagree": 0}, "mean_difference": -0.0667, "mean_absolute_difference_as_percent_of_the_mean_size": 2.0, "mean_absolute_difference_in_changes_between_members_as_percent_of_their_mean_size": 7.8}, "r²SCAN-D4 against ωB97M-V": {"on_each_member's_sign": {"agree": 3, "disagree": 0}, "on_each_pair's_order": {"agree": 3, "disagree": 0}, "mean_difference": -0.19, "mean_absolute_difference_as_percent_of_the_mean_size": 5.8, "mean_absolute_difference_in_changes_between_members_as_percent_of_their_mean_size": 5.4}, "B2GP-PLYP-D3(BJ) against ωB97M-V": {"on_each_member's_sign": {"agree": 3, "disagree": 0}, "on_each_pair's_order": {"agree": 3, "disagree": 0}, "mean_difference": -0.04, "mean_absolute_difference_as_percent_of_the_mean_size": 1.6, "mean_absolute_difference_in_changes_between_members_as_percent_of_their_mean_size": 7.8}, "CCSD(T) against ωB97M-V": {"on_each_member's_sign": {"agree": 3, "disagree": 0}, "on_each_pair's_order": {"agree": 3, "disagree": 0}, "mean_difference": -0.02, "mean_absolute_difference_as_percent_of_the_mean_size": 1.4, "mean_absolute_difference_in_changes_between_members_as_percent_of_their_mean_size": 7.8}}}, {"quantity": "the threshold at 0 K of dissociative ionisation, in eV", "methods_and_checks": ["A threshold is the least energy that an electron has to bring for the parts at rest, with no barrier or resonance calculated, and a negative one means that the step gives out energy. Single points in PySCF, in a triple-zeta basis with diffuse functions (quadruple zeta for CCSD(T)), on ωB97X-D3(BJ) structures, with a shared spin–orbit shift and, unless the value is vertical, zero-point energy. A member may never have been made. Each ion has the lowest form that any start reached. Other isomers weren't searched for, and may lie lower. The check that follows covers only the members that are marked as within it. On 16 measured thresholds of dissociative ionisation (of halomethanes, three hydrides and three carbonyls), ωB97M-V is off by a mean of 0.25 eV (2.1%), which passes the limit of 3% that was set beforehand, as do its trends."], "members": [{"member": "e⁻ + SiMe(NH2)3 → SiMe(NH2)2⁺ + NH2 + 2 e⁻", "ωB97M-V": 10.12, "PBE0-D3(BJ)": 10.04, "r²SCAN-D4": 9.98, "B2GP-PLYP-D3(BJ)": 10.08, "CCSD(T)": 10.22}, {"member": "e⁻ + GeMe(NH2)3 → GeMe(NH2)2⁺ + NH2 + 2 e⁻", "ωB97M-V": 9.6, "PBE0-D3(BJ)": 9.5, "r²SCAN-D4": 9.46, "B2GP-PLYP-D3(BJ)": 9.58, "CCSD(T)": 9.7}, {"member": "e⁻ + SnMe(NH2)3 → SnMe(NH2)2⁺ + NH2 + 2 e⁻", "ωB97M-V": 9.46, "PBE0-D3(BJ)": 9.33, "r²SCAN-D4": 9.3, "B2GP-PLYP-D3(BJ)": 9.4, "CCSD(T)": 9.55}], "agreement": {"margin": 0.05, "all methods": {"on_each_member's_sign": {"agree": 3, "disagree": 0}, "on_each_pair's_order": {"agree": 3, "disagree": 0}}, "PBE0-D3(BJ) against ωB97M-V": {"on_each_member's_sign": {"agree": 3, "disagree": 0}, "on_each_pair's_order": {"agree": 3, "disagree": 0}, "mean_difference": -0.103, "mean_absolute_difference_as_percent_of_the_mean_size": 1.1, "mean_absolute_difference_in_changes_between_members_as_percent_of_their_mean_size": 7.6}, "r²SCAN-D4 against ωB97M-V": {"on_each_member's_sign": {"agree": 3, "disagree": 0}, "on_each_pair's_order": {"agree": 3, "disagree": 0}, "mean_difference": -0.147, "mean_absolute_difference_as_percent_of_the_mean_size": 1.5, "mean_absolute_difference_in_changes_between_members_as_percent_of_their_mean_size": 3.0}, "B2GP-PLYP-D3(BJ) against ωB97M-V": {"on_each_member's_sign": {"agree": 3, "disagree": 0}, "on_each_pair's_order": {"agree": 3, "disagree": 0}, "mean_difference": -0.04, "mean_absolute_difference_as_percent_of_the_mean_size": 0.4, "mean_absolute_difference_in_changes_between_members_as_percent_of_their_mean_size": 6.1}, "CCSD(T) against ωB97M-V": {"on_each_member's_sign": {"agree": 3, "disagree": 0}, "on_each_pair's_order": {"agree": 3, "disagree": 0}, "mean_difference": 0.0967, "mean_absolute_difference_as_percent_of_the_mean_size": 1.0, "mean_absolute_difference_in_changes_between_members_as_percent_of_their_mean_size": 1.5}}}, {"quantity": "the threshold at 0 K of dissociative attachment, with the electron on what remains, in eV", "methods_and_checks": ["A threshold is the least energy that an electron has to bring for the parts at rest, with no barrier or resonance calculated, and a negative one means that the step gives out energy. Single points in PySCF, in a triple-zeta basis with diffuse functions (quadruple zeta for CCSD(T)), on ωB97X-D3(BJ) structures, with a shared spin–orbit shift and, unless the value is vertical, zero-point energy. A member may never have been made. Each ion has the lowest form that any start reached. Other isomers weren't searched for, and may lie lower. Thresholds of attachment aren't checked against measurements."], "members": [{"member": "e⁻ + SiMe(NH2)3 → SiMe(NH2)2⁻ + NH2", "ωB97M-V": 4.01, "PBE0-D3(BJ)": 3.95, "r²SCAN-D4": 3.9, "B2GP-PLYP-D3(BJ)": 4.04, "CCSD(T)": 3.97}, {"member": "e⁻ + GeMe(NH2)3 → GeMe(NH2)2⁻ + NH2", "ωB97M-V": 2.35, "PBE0-D3(BJ)": 2.36, "r²SCAN-D4": 2.22, "B2GP-PLYP-D3(BJ)": 2.41, "CCSD(T)": 2.41}, {"member": "e⁻ + SnMe(NH2)3 → SnMe(NH2)2⁻ + NH2", "ωB97M-V": 1.37, "PBE0-D3(BJ)": 1.34, "r²SCAN-D4": 1.19, "B2GP-PLYP-D3(BJ)": 1.32, "CCSD(T)": 1.36}], "agreement": {"margin": 0.05, "all methods": {"on_each_member's_sign": {"agree": 3, "disagree": 0}, "on_each_pair's_order": {"agree": 3, "disagree": 0}}, "PBE0-D3(BJ) against ωB97M-V": {"on_each_member's_sign": {"agree": 3, "disagree": 0}, "on_each_pair's_order": {"agree": 3, "disagree": 0}, "mean_difference": -0.0267, "mean_absolute_difference_as_percent_of_the_mean_size": 1.3, "mean_absolute_difference_in_changes_between_members_as_percent_of_their_mean_size": 2.7}, "r²SCAN-D4 against ωB97M-V": {"on_each_member's_sign": {"agree": 3, "disagree": 0}, "on_each_pair's_order": {"agree": 3, "disagree": 0}, "mean_difference": -0.14, "mean_absolute_difference_as_percent_of_the_mean_size": 5.4, "mean_absolute_difference_in_changes_between_members_as_percent_of_their_mean_size": 2.7}, "B2GP-PLYP-D3(BJ) against ωB97M-V": {"on_each_member's_sign": {"agree": 3, "disagree": 0}, "on_each_pair's_order": {"agree": 3, "disagree": 0}, "mean_difference": 0.0133, "mean_absolute_difference_as_percent_of_the_mean_size": 1.8, "mean_absolute_difference_in_changes_between_members_as_percent_of_their_mean_size": 4.2}, "CCSD(T) against ωB97M-V": {"on_each_member's_sign": {"agree": 3, "disagree": 0}, "on_each_pair's_order": {"agree": 3, "disagree": 0}, "mean_difference": 0.00333, "mean_absolute_difference_as_percent_of_the_mean_size": 1.4, "mean_absolute_difference_in_changes_between_members_as_percent_of_their_mean_size": 3.8}}}]}